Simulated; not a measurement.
{"series": "Responses to fields and strains: ZrO2 with 4 X on cation sites, in a cell of 32 formula units, with the dopants clustered on neighbouring sites, stress-free", "what_changes": "the element X", "about": "These values are gathered from the members' own records, and the series may have further members that aren't given here. A pair of members is compared in the methods that have both. The methods disagree on it if two put it in opposite orders, each by more than any stated margin, and it's otherwise too close to tell if one is within that margin. Signs are counted likewise. A percentage is null where the mean size is within the margin. Agreement between methods doesn't show that they're right.", "quantities": [{"quantity": "the polar phase's mean static permittivity", "methods_and_checks": ["DFT, for one domain at 0 K, from structures that the learned potential PET-MAD proposed. Each functional has its own relaxations. Against measurements, the static permittivity of stress-free cells in r²SCAN+rVV10 had errors of −31 to +145% (8 values) in HfO2 and its alloys and −11 to +27% (6 values) in ZrO2 and its alloys."], "members": [{"member": "Si", "note": "No value in r²SCAN+rVV10. It relaxed to a structure nearer to the tetragonal phase."}, {"member": "Ge", "r²SCAN+rVV10": 27.1, "r²SCAN": 27.9, "PBEsol": 28.1, "LDA": 27.0, "HSE06": 26.8}, {"member": "Ce", "r²SCAN+rVV10": 28.1, "r²SCAN": 28.9, "PBEsol": 29.7, "LDA": 28.1, "HSE06": 27.8}], "agreement": {"margin": 0.3, "all methods": {"on_each_member's_sign": {"agree": 2, "disagree": 0}, "on_each_pair's_order": {"agree": 1, "disagree": 0}}, "r²SCAN against r²SCAN+rVV10": {"on_each_member's_sign": {"agree": 2, "disagree": 0}, "on_each_pair's_order": {"agree": 1, "disagree": 0}, "mean_difference": 0.8, "mean_absolute_difference_as_percent_of_the_mean_size": 2.9, "mean_absolute_difference_in_changes_between_members_as_percent_of_their_mean_size": 0.0}, "PBEsol against r²SCAN+rVV10": {"on_each_member's_sign": {"agree": 2, "disagree": 0}, "on_each_pair's_order": {"agree": 1, "disagree": 0}, "mean_difference": 1.3, "mean_absolute_difference_as_percent_of_the_mean_size": 4.7, "mean_absolute_difference_in_changes_between_members_as_percent_of_their_mean_size": 60.0}, "LDA against r²SCAN+rVV10": {"on_each_member's_sign": {"agree": 2, "disagree": 0}, "on_each_pair's_order": {"agree": 1, "disagree": 0}, "mean_difference": -0.05, "mean_absolute_difference_as_percent_of_the_mean_size": 0.2, "mean_absolute_difference_in_changes_between_members_as_percent_of_their_mean_size": 10.0}, "HSE06 against r²SCAN+rVV10": {"on_each_member's_sign": {"agree": 2, "disagree": 0}, "on_each_pair's_order": {"agree": 1, "disagree": 0}, "mean_difference": -0.3, "mean_absolute_difference_as_percent_of_the_mean_size": 1.1, "mean_absolute_difference_in_changes_between_members_as_percent_of_their_mean_size": 0.0}}}, {"quantity": "the polar phase's e33, in C/m²", "methods_and_checks": ["DFT, for one domain at 0 K, from structures that the learned potential PET-MAD proposed. Each functional has its own relaxations. Signs are for an axis along the polarisation, as counted from the fluorite structure. This quantity wasn't checked against measurements in HfO2 or ZrO2."], "members": [{"member": "Si", "note": "No value in r²SCAN+rVV10. It relaxed to a structure nearer to the tetragonal phase."}, {"member": "Ge", "r²SCAN+rVV10": -1.99, "r²SCAN": -1.87, "PBEsol": -1.86, "LDA": -2.12, "HSE06": -1.88}, {"member": "Ce", "r²SCAN+rVV10": -1.83, "r²SCAN": -1.57, "PBEsol": -1.66, "LDA": -1.89, "HSE06": -1.46}], "agreement": {"margin": 0.015, "all methods": {"on_each_member's_sign": {"agree": 2, "disagree": 0}, "on_each_pair's_order": {"agree": 1, "disagree": 0}}, "r²SCAN against r²SCAN+rVV10": {"on_each_member's_sign": {"agree": 2, "disagree": 0}, "on_each_pair's_order": {"agree": 1, "disagree": 0}, "mean_difference": 0.19, "mean_absolute_difference_as_percent_of_the_mean_size": 9.9, "mean_absolute_difference_in_changes_between_members_as_percent_of_their_mean_size": 87.5}, "PBEsol against r²SCAN+rVV10": {"on_each_member's_sign": {"agree": 2, "disagree": 0}, "on_each_pair's_order": {"agree": 1, "disagree": 0}, "mean_difference": 0.15, "mean_absolute_difference_as_percent_of_the_mean_size": 7.9, "mean_absolute_difference_in_changes_between_members_as_percent_of_their_mean_size": 25.0}, "LDA against r²SCAN+rVV10": {"on_each_member's_sign": {"agree": 2, "disagree": 0}, "on_each_pair's_order": {"agree": 1, "disagree": 0}, "mean_difference": -0.095, "mean_absolute_difference_as_percent_of_the_mean_size": 5.0, "mean_absolute_difference_in_changes_between_members_as_percent_of_their_mean_size": 43.8}, "HSE06 against r²SCAN+rVV10": {"on_each_member's_sign": {"agree": 2, "disagree": 0}, "on_each_pair's_order": {"agree": 1, "disagree": 0}, "mean_difference": 0.24, "mean_absolute_difference_as_percent_of_the_mean_size": 12.6, "mean_absolute_difference_in_changes_between_members_as_percent_of_their_mean_size": 162.5}}}, {"quantity": "the polar phase's d33 with its plane clamped, in pm/V", "methods_and_checks": ["DFT, for one domain at 0 K, from structures that the learned potential PET-MAD proposed. Each functional has its own relaxations. Signs are for an axis along the polarisation, as counted from the fluorite structure. This quantity wasn't checked against measurements in HfO2 or ZrO2."], "members": [{"member": "Si", "note": "No value in r²SCAN+rVV10. It relaxed to a structure nearer to the tetragonal phase."}, {"member": "Ge", "note": "Its own record lists a doubt. The polar phase's softest strain has a modulus of 48 GPa in r²SCAN+rVV10, 39 GPa in r²SCAN, 46 GPa in PBEsol, 53 GPa in LDA and 33 GPa in HSE06, so the constants d that involve it are uncertain.", "r²SCAN+rVV10": -5.28, "r²SCAN": -5.07, "PBEsol": -5.18, "LDA": -5.59, "HSE06": -5.16}, {"member": "Ce", "r²SCAN+rVV10": -4.97, "r²SCAN": -4.21, "PBEsol": -4.61, "LDA": -5.02, "HSE06": -3.73}], "agreement": {"margin": 0.05, "all methods": {"on_each_member's_sign": {"agree": 2, "disagree": 0}, "on_each_pair's_order": {"agree": 1, "disagree": 0}}, "r²SCAN against r²SCAN+rVV10": {"on_each_member's_sign": {"agree": 2, "disagree": 0}, "on_each_pair's_order": {"agree": 1, "disagree": 0}, "mean_difference": 0.485, "mean_absolute_difference_as_percent_of_the_mean_size": 9.5, "mean_absolute_difference_in_changes_between_members_as_percent_of_their_mean_size": 177.4}, "PBEsol against r²SCAN+rVV10": {"on_each_member's_sign": {"agree": 2, "disagree": 0}, "on_each_pair's_order": {"agree": 1, "disagree": 0}, "mean_difference": 0.23, "mean_absolute_difference_as_percent_of_the_mean_size": 4.5, "mean_absolute_difference_in_changes_between_members_as_percent_of_their_mean_size": 83.9}, "LDA against r²SCAN+rVV10": {"on_each_member's_sign": {"agree": 2, "disagree": 0}, "on_each_pair's_order": {"agree": 1, "disagree": 0}, "mean_difference": -0.18, "mean_absolute_difference_as_percent_of_the_mean_size": 3.5, "mean_absolute_difference_in_changes_between_members_as_percent_of_their_mean_size": 83.9}, "HSE06 against r²SCAN+rVV10": {"on_each_member's_sign": {"agree": 2, "disagree": 0}, "on_each_pair's_order": {"agree": 1, "disagree": 0}, "mean_difference": 0.68, "mean_absolute_difference_as_percent_of_the_mean_size": 13.3, "mean_absolute_difference_in_changes_between_members_as_percent_of_their_mean_size": 361.3}}}, {"quantity": "the tetragonal phase's mean static permittivity", "methods_and_checks": ["DFT, for one domain at 0 K, from structures that the learned potential PET-MAD proposed. Each functional has its own relaxations. Against measurements, the static permittivity of stress-free cells in r²SCAN+rVV10 had errors of −31 to +145% (8 values) in HfO2 and its alloys and −11 to +27% (6 values) in ZrO2 and its alloys."], "members": [{"member": "Si", "note": "In every method the tetragonal cell has distorted with the cell's own period, and only 57 to 71% of the Hf and Zr that could have eight bonds keep them. That can halve its permittivity.", "r²SCAN+rVV10": 33.4, "r²SCAN": 34.1, "PBEsol": 36.2, "LDA": 30.0, "HSE06": 31.7}, {"member": "Ge", "r²SCAN+rVV10": 36.4, "r²SCAN": 39.2, "PBEsol": 39.4, "LDA": 34.3, "HSE06": 37.7}, {"member": "Ce", "r²SCAN+rVV10": 49.4, "r²SCAN": 59.7, "PBEsol": 51.7, "LDA": 40.1, "HSE06": 55.4}], "agreement": {"margin": 0.4, "all methods": {"on_each_member's_sign": {"agree": 3, "disagree": 0}, "on_each_pair's_order": {"agree": 3, "disagree": 0}}, "r²SCAN against r²SCAN+rVV10": {"on_each_member's_sign": {"agree": 3, "disagree": 0}, "on_each_pair's_order": {"agree": 3, "disagree": 0}, "mean_difference": 4.6, "mean_absolute_difference_as_percent_of_the_mean_size": 11.6, "mean_absolute_difference_in_changes_between_members_as_percent_of_their_mean_size": 60.0}, "PBEsol against r²SCAN+rVV10": {"on_each_member's_sign": {"agree": 3, "disagree": 0}, "on_each_pair's_order": {"agree": 3, "disagree": 0}, "mean_difference": 2.7, "mean_absolute_difference_as_percent_of_the_mean_size": 6.8, "mean_absolute_difference_in_changes_between_members_as_percent_of_their_mean_size": 4.4}, "LDA against r²SCAN+rVV10": {"on_each_member's_sign": {"agree": 3, "disagree": 0}, "on_each_pair's_order": {"agree": 3, "disagree": 0}, "mean_difference": -4.93, "mean_absolute_difference_as_percent_of_the_mean_size": 12.4, "mean_absolute_difference_in_changes_between_members_as_percent_of_their_mean_size": 45.0}, "HSE06 against r²SCAN+rVV10": {"on_each_member's_sign": {"agree": 3, "disagree": 0}, "on_each_pair's_order": {"agree": 3, "disagree": 0}, "mean_difference": 1.87, "mean_absolute_difference_as_percent_of_the_mean_size": 7.6, "mean_absolute_difference_in_changes_between_members_as_percent_of_their_mean_size": 48.1}}}, {"quantity": "the monoclinic phase's mean static permittivity", "methods_and_checks": ["DFT, for one domain at 0 K, from structures that the learned potential PET-MAD proposed. Each functional has its own relaxations. Against measurements, the static permittivity of stress-free cells in r²SCAN+rVV10 had errors of −31 to +145% (8 values) in HfO2 and its alloys and −11 to +27% (6 values) in ZrO2 and its alloys."], "members": [{"member": "Si", "note": "In r²SCAN+rVV10 and r²SCAN the monoclinic cell lies 26 to 28% of the way from the pure phase to the tetragonal phase, so its permittivity can be far from an undistorted one's.", "r²SCAN+rVV10": 19.4, "r²SCAN": 19.7, "PBEsol": 20.0, "LDA": 18.9, "HSE06": 19.0}, {"member": "Ge", "note": "In r²SCAN+rVV10 and r²SCAN the monoclinic cell lies 25 to 26% of the way from the pure phase to the tetragonal phase, so its permittivity can be far from an undistorted one's.", "r²SCAN+rVV10": 20.4, "r²SCAN": 20.7, "PBEsol": 21.0, "LDA": 19.8, "HSE06": 19.9}, {"member": "Ce", "r²SCAN+rVV10": 21.6, "r²SCAN": 22.0, "PBEsol": 22.4, "LDA": 21.2, "HSE06": 21.0}], "agreement": {"margin": 0.2, "all methods": {"on_each_member's_sign": {"agree": 3, "disagree": 0}, "on_each_pair's_order": {"agree": 3, "disagree": 0}}, "r²SCAN against r²SCAN+rVV10": {"on_each_member's_sign": {"agree": 3, "disagree": 0}, "on_each_pair's_order": {"agree": 3, "disagree": 0}, "mean_difference": 0.333, "mean_absolute_difference_as_percent_of_the_mean_size": 1.6, "mean_absolute_difference_in_changes_between_members_as_percent_of_their_mean_size": 4.5}, "PBEsol against r²SCAN+rVV10": {"on_each_member's_sign": {"agree": 3, "disagree": 0}, "on_each_pair's_order": {"agree": 3, "disagree": 0}, "mean_difference": 0.667, "mean_absolute_difference_as_percent_of_the_mean_size": 3.3, "mean_absolute_difference_in_changes_between_members_as_percent_of_their_mean_size": 9.1}, "LDA against r²SCAN+rVV10": {"on_each_member's_sign": {"agree": 3, "disagree": 0}, "on_each_pair's_order": {"agree": 3, "disagree": 0}, "mean_difference": -0.5, "mean_absolute_difference_as_percent_of_the_mean_size": 2.4, "mean_absolute_difference_in_changes_between_members_as_percent_of_their_mean_size": 9.1}, "HSE06 against r²SCAN+rVV10": {"on_each_member's_sign": {"agree": 3, "disagree": 0}, "on_each_pair's_order": {"agree": 3, "disagree": 0}, "mean_difference": -0.5, "mean_absolute_difference_as_percent_of_the_mean_size": 2.4, "mean_absolute_difference_in_changes_between_members_as_percent_of_their_mean_size": 9.1}}}]}